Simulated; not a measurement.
{"formula": "TlCr2SnO8", "space_group": "C2/m", "property": "magnetic ground state among collinear orders", "method": {"name": "r²SCAN+U (U = 1 eV on Cr)", "program": "dft", "known_error": "On oxides and halides with a U in our tests, it told rightly whether a magnet has a net moment or is an antiferromagnet in 158 of 184, missed measured ordered moments by 0.3 μB on average, and gave an order to 10 of 11 that really have none. Its competing phases and elements may have used any of our builds. Put on one zero, their energies agreed within 0.13 meV per atom in nine of ten, but about one magnetic run in fifty ended in another state."}, "notes": ["The moments are spins alone, and a site's is that within a sphere whose radius is about 0.4 of its atom's shortest bond.", "A label such as O2 counts that element's sites, in the structure's order.", "The values with spin–orbit coupling rest on a further run, with no atom moved and the spins started along c. All the others leave it out.", "The polarisation is averaged over about 0.1 eV."], "caution": "Some of these results are doubtful; see the notes after them.", "values": {"magnetic_order": "ferromagnetic", "kind_of_order_is_decided_in_this_method": false, "net_moment_μB_per_formula_unit": 1.0, "magnetisation_T": 0.06, "site_moments_μB": {"Cr": 0.43, "O2": -0.04}, "spin_polarisation_at_fermi_level_percent": 100, "whole_band_gap_of_the_insulating_spin_eV": 3.08, "with_spin_orbit": {"sizes_of_spin_moments_μB": {"Cr": 0.43}, "net_spin_moment_μB_per_formula_unit": 1.0}, "without_it_on_the_same_k_points": {"sizes_of_spin_moments_μB": {"Cr": 0.43}, "net_spin_moment_μB_per_formula_unit": 1.0}, "list_of_orders": [{"order": "parallel spins", "energy_meV_per_magnetic_atom": 0}, {"order": "spins opposed in none of the Cr–Cr pairs at 4.07 Å, none at 4.73 Å and all at 4.89 Å", "energy_meV_per_magnetic_atom": 2.4}, {"order": "spins opposed in none of the Cr–Cr pairs at 4.07 Å, half at 4.73 Å and all at 4.89 Å", "energy_meV_per_magnetic_atom": 9.0}, {"order": "spins opposed in none of the Cr–Cr pairs at 4.07 Å, half at 4.73 Å and none at 4.89 Å", "energy_meV_per_magnetic_atom": 9.4}, {"order": "spins opposed in all of the Cr–Cr pairs at 4.07 Å, none at 4.73 Å and all at 4.89 Å", "energy_meV_per_magnetic_atom": 25}]}, "structure": {"cell": {"a": 8.661, "b": 5.626, "c": 7.966, "beta": 96.22}, "sites": [["Tl", "2a", 0, 0, 0], ["Cr", "4i", 0.3814, 0, 0.7073], ["Sn", "2c", 0, 0, 0.5], ["O", "4i", 0.236, 0, 0.5498], ["O", "4i", 0.3164, 0, 0.8873], ["O", "8j", 0.0112, 0.2513, 0.3136]], "relaxed_in": "r²SCAN+U (U = 1 eV on Cr)", "starting_structure": "a calculated one from the Alexandria database"}, "ground_state": {"method": "r²SCAN+U", "program": "dft", "energy_above_hull_meV_per_atom": 91}, "notes_on_the_results": {"notes": ["By their coarse meshes of k-points, the list's energies can be several meV off.", "The magnetic order is undecided, since the lowest states are too close to rank with confidence. One of them has opposed spins and no net moment, and the values are for another.", "This is the lowest state found from 19 collinear starts. The list's distances and energies, per Cr, are from rougher runs with fewer k-points, on the structure relaxed from parallel spins. With the two compared states relaxed and with the full k-points, the best other state lies 2.3 meV per Cr higher. The list leaves out further states, from +9.6 up.", "The electrons with a U may settle in several states, and this is the lowest that a search found in this cell.", "The ground state's Fermi level lies about 0.5 eV above a gap of about 1.8 eV, with 1 electron between them for every 12 atoms. It is a half-metal, with its gap in the minority spin.", "The crystal comes out as a metal with its U, which suits insulators: a U favours moments, and an order of charges or orbitals that would open a gap can be missed."]}}